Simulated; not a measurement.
{"formula": "NaCoNbSe3", "space_group": "P2_1/m", "property": "electric field gradients and quadrupole couplings", "method": {"name": "r²SCAN", "program": "dft", "known_error": "In our tests on 74 crystals, none a known magnet or with a U, 83 quadrupole couplings lay typically 10% from the measured ones, but small ones can be far off, and in four salts with nearly degenerate d orbitals Fe's Mössbauer splittings were mostly 1.6 to 3 times too large."}, "notes": ["The gradients are for atoms at rest. Vzz is the tensor's principal value of largest size. A coupling is the size of eQVzz/h, for the isotope's tabulated quadrupole moment Q (Stone, IAEA, INDC(NDS)-0833, 2021). A site's number counts its element's sites in the structure's order.", "The gradients are those of the magnetic state, whose order, uneven filling of the orbitals or slight distortion can give a site a gradient or an asymmetry that the structure's symmetry forbids. Where it makes a site's atoms differ, the largest is given. An NQR line leaves out the hyperfine field of that order, which would split it.", "The remaining notes are on the crystal's structure and ground state.", "r²SCAN's large moments can open a gap in a chalcogenide or pnictide of Fe, Co or Ni that is really a metal, as FeSe is, though a real gap may also be over twice as wide.", "r²SCAN can choose the wrong magnetic order, or give one to a crystal that really has none.", "r²SCAN puts the magnetic metals Cr, Fe and Co too low in energy beside many of their compounds, so this crystal's energy above the hull may be too high."], "values": {"sites": {"Na": {"Vzz_1e21_V_per_m2": 0.6, "asymmetry": 0.31, "Vzz_axis": "at 88° to its shortest bond (to Se)", "isotope": "23Na", "quadrupole_coupling_size_MHz": 1.51, "highest_NQR_line_MHz": 0.769}, "Co": {"Vzz_1e21_V_per_m2": 5.46, "asymmetry": 0.78, "isotope": "59Co", "quadrupole_coupling_size_MHz": 55.5, "highest_NQR_line_MHz": 11.1}, "Nb": {"Vzz_1e21_V_per_m2": -5.53, "asymmetry": 0.35, "isotope": "93Nb", "quadrupole_coupling_size_MHz": 42.8, "highest_NQR_line_MHz": 7.07}, "Se1": {"Vzz_1e21_V_per_m2": 8.05, "asymmetry": 0.45}, "Se2": {"Vzz_1e21_V_per_m2": -8.17, "asymmetry": 0.31}, "Se3": {"Vzz_1e21_V_per_m2": -5.24, "asymmetry": 0.01}}}, "structure": {"cell": {"a": 7.792, "b": 3.637, "c": 9.474, "beta": 110.8}, "sites": [["Na", "2e", 0.2379, 0.25, 0.2176], ["Co", "2e", 0.4156, 0.25, 0.8953], ["Nb", "2e", 0.7936, 0.25, 0.3193], ["Se", "2e", 0.4262, 0.25, 0.6496], ["Se", "2e", 0.7481, 0.25, 0.0396], ["Se", "2e", 0.937, 0.25, 0.6298]], "relaxed_in": "r²SCAN", "starting_structure": "a calculated one from the Alexandria database"}, "ground_state": {"method": "r²SCAN", "program": "dft", "energy_above_hull_meV_per_atom": 17, "magnetic_order": "antiferromagnetic"}, "run_times": {"this_property": ["r²SCAN single point with electric field gradients (24 atoms, 256 k-points, spin-polarised): 6.6 min on 16 vCPUs (Intel Xeon)."]}}